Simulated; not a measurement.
{"formula": "Ni2RuRh5", "space_group": "I4/mmm", "property": "Mössbauer parameters", "of": {"nucleus": "99Ru"}, "method": {"name": "r²SCAN", "program": "dft", "known_error": "In our tests its isomer shifts missed 11 measured ones by 0.06 mm/s on average, of a range of 1.9."}, "notes": ["The parameters are for atoms at rest. Velocities are for the γ ray of 89.4 keV. The coupling is eQVzz, for the excited level's tabulated quadrupole moment Q of +231 mb (Stone, IAEA, INDC(NDS)-0833, 2021).", "The hyperfine field rests on the calculated magnetic order, leaves out its orbital and dipolar parts, which can be as large, and isn't given as a value. In our tests on two oxides, with parallel spins, it was 0.9 and 2.9 times the measured one.", "The isomer shift is against Ru metal, from the density at the nucleus by a straight line that is fitted to the measured shifts of 11 sites. Four of those are complex ions, which we calculated in salts of our own choice. We haven't compared this nucleus's calculated couplings with measured ones.", "The gradients are those of the magnetic state, whose order, uneven filling of the orbitals or slight distortion can give a site a gradient or an asymmetry that the structure's symmetry forbids.", "The remaining notes are on the crystal's structure and ground state.", "r²SCAN can give a metal moments that are too large, or that the real one lacks, and can choose the wrong order."], "caution": "The crystal's structure or ground state is in some doubt; see the notes after the results.", "structure": {"cell": {"a": 5.318, "c": 7.449}, "sites": [["Ni", "4c", 0, 0.5, 0], ["Ru", "2a", 0, 0, 0], ["Rh", "2b", 0, 0, 0.5], ["Rh", "8f", 0.25, 0.25, 0.25]], "relaxed_in": "r²SCAN", "starting_structure": "a calculated one from the Alexandria database"}, "values": {"sites": {"Ru": {"isomer_shift_mm_per_s": -0.08, "quadrupole_coupling_mm_per_s": 0.05, "Vzz_1e21_V_per_m2": 0.63, "asymmetry": 0, "Vzz_axis": "along c", "contact_hyperfine_field_T": null}}}, "ground_state": {"method": "r²SCAN", "program": "dft", "energy_above_hull_meV_per_atom": 60, "magnetic_order": "ferromagnetic"}, "notes_on_the_results": {"notes": ["At Ru the calculation gives a contact hyperfine field of −35.5 T, counted as positive along the crystal's net spin moment.", "By Löwdin's projections, Ru's d orbitals hold 7.22 electrons, and dxy + dx²−y² − (dxz + dyz)/2 − dz² is +0.07, with z along the axis of Vzz. These counts move charge from anions to cations, so they compare only between sites with like neighbours, and to about 0.03 electron. A positive imbalance makes Vzz more positive, but uneven p orbitals, which aren't counted, often outweigh it.", "The remaining notes are on the crystal's structure and ground state.", "The ground state leaves out spin–orbit coupling, which is strong on Ru, and can change or remove the moments, and with them the order and any gap."]}, "run_times": {"this_property": ["r²SCAN single point with electric field gradients, 2 runs (8 atoms, spin-polarised): 27 s (12×12×12 k-mesh) and 63 s (16×16×16 k-mesh) on 16 vCPUs (AMD EPYC).", "r²SCAN single point (8 atoms, 10×10×10 k-mesh, spin-polarised): 2.6 min on 4 vCPUs (Intel Xeon).", "Together these used 34 vCPU-minutes."]}}